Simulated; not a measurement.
{"formula": "Sr2Ag4Zn3In", "space_group": "P-4m2", "property": "Bader charges", "method": {"name": "r²SCAN, with Bader's analysis of the density", "program": "our DFT code", "known_error": "In our tests on over 100 crystals, our DFT code's and VASP's mean charges of an element differed by 0.01 e in the median, and by about 0.3 e at most, in perchlorates, where our DFT code's match a calculation with all the electrons."}, "notes": ["Sites are numbered by element in the order of the structure's list, and are given only where an element's atoms differ by 0.05 e or more.", "A Bader charge is not an oxidation state: in a salt it's usually smaller, and in an alloy it also counts how the atoms share the space.", "Our own script averages the atoms' charges, and gives any maximum of the density on a bond between two like atoms of a non-metal or metalloid to those atoms.", "Electrons between the atoms, as in an electride, count as an atom's unless the density has a maximum there."], "values": {"mean_charges_e": {"Sr": 1.41, "Ag": -0.66, "Zn": -0.07, "In": 0.03}, "charges_of_unlike_sites_e": {"Ag1": -0.51, "Ag2": -0.52, "Ag3": -0.8, "Zn1": -0.04, "Zn2": -0.09}, "mean_basin_volumes_Å3": {"Sr": 20.1, "Ag": 25.4, "Zn": 19.4, "In": 25.1}}, "structure": {"cell": {"a": 4.465, "c": 11.299}, "sites": [["Sr", "2g", 0, 0.5, 0.2415], ["Ag", "1a", 0, 0, 0], ["Ag", "1b", 0.5, 0.5, 0], ["Ag", "2g", 0, 0.5, 0.6471], ["Zn", "1c", 0.5, 0.5, 0.5], ["Zn", "2g", 0, 0.5, 0.877], ["In", "1d", 0, 0, 0.5]], "relaxed_in": "r²SCAN", "starting_structure": "a calculated one from the Alexandria database"}, "ground_state": {"method": "r²SCAN", "program": "our DFT code", "energy_above_hull_meV_per_atom": 56, "magnetic_order": "none"}, "run_times": {"this_property": ["Our DFT code, r²SCAN single point with Bader charges (10 atoms, 384 k-points): 54 s on 4 vCPUs (AMD EPYC)."]}}